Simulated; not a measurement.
{"formula": "SrRh2Sb2", "space_group": "C2/m", "property": "orbital make-up of the electronic states", "method": {"name": "r²SCAN, with Löwdin's projections of the states", "program": "our DFT code", "known_error": "In our tests on 61 crystals, our DFT code and VASP agreed within 0.05 eV on a centre and 1 point on a share nine times in ten, but another choice of orbitals often changes a share by 10 to 60% of itself, and typically moves a centre by 0.1 eV, or by 0.3 for an early metal's d and 0.7 for a metal's p."}, "notes": ["Our DFT code projects the states on free atoms' orbitals, made orthogonal by Löwdin's method, and our own script averages over energy, so counts and shares are approximate.", "A shell's centre is the mean energy of the middle 80% of its filled states, over all its element's atoms, and its marks are the means around their 10% and 90% points. Its count includes its share of the bonds, so a formally empty shell has one too.", "Energies are from the Fermi level, and states are counted down to −12 eV, or −17 for Sb 5s and Sb 5p. A shell may have gaps between its marks, so its centre is a mean and needn't be a level. Weight in a distant band can pull a mark far out, and the centre too.", "Densities of states are of both spins, and are converged to about 5%, except beside narrow peaks and in dips. Those at the Fermi level are averaged over about 0.1 eV, so beside a steep edge they take in its tail.", "The rest of the states lies in shells that aren't named, such as most elements' outer s, or in no orbital, as between the atoms. Most metals' empty p shells aren't projected on, so their neighbours' counts and shares take in part of that weight.", "The empty d shell of Sr is projected on for the shares, and not for the counts.", "The d shell of Sr is wide enough to take in part of the neighbours' states, so its weight at the Fermi level can be too high.", "These states are calculated without spin–orbit coupling, which would split Sb 5p."], "structure": {"cell": {"a": 6.078, "b": 7.132, "c": 5.969, "beta": 116.57}, "sites": [["Sr", "2a", 0, 0, 0], ["Rh", "4h", 0, 0.2125, 0.5], ["Sb", "4i", 0.384, 0, 0.7028]], "relaxed_in": "r²SCAN", "starting_structure": "a calculated one from the Alexandria database"}, "values": {"filled_shells": {"Rh 4d": {"electrons_per_atom": 8.6, "centre_eV": -2.45, "lower_mark_eV": -4.4, "upper_mark_eV": -0.9}, "Sb 5s": {"electrons_per_atom": 1.6, "centre_eV": -9.97, "lower_mark_eV": -11.1, "upper_mark_eV": -5.0}, "Sb 5p": {"electrons_per_atom": 3.5, "centre_eV": -3.64, "lower_mark_eV": -5.4, "upper_mark_eV": -0.8}}, "states_at_the_fermi_level_per_eV_per_atom": 0.37, "mean_states_per_eV_per_atom_in_ranges_from_the_fermi_level": {"−1.5 to 0 eV": 0.69, "−0.3 to 0 eV": 0.42, "0 to 0.3 eV": 0.37, "0 to 1.5 eV": 0.43}, "shares_at_the_fermi_level_percent": {"Rh 4d": 45, "Sb 5p": 30, "Sr 4d": 12, "Sb 5s": 4, "the rest": 9}, "states_at_the_fermi_level_per_eV_per_atom_of_its_element": {"Sr 4d": 0.21, "Rh 4d": 0.42, "Sb 5s": 0.038, "Sb 5p": 0.28}}, "ground_state": {"method": "r²SCAN", "program": "our DFT code", "energy_above_hull_meV_per_atom": 11, "magnetic_order": "none"}, "notes_on_the_results": {"notes": ["Within 1.5 eV of the Fermi level the density of states, per eV and atom and averaged over about 0.1 eV, is highest (1.28) at the lower end of that range. Within 1.5 eV of the Fermi level it is lowest (0.36) at +0.15 eV.", "The remaining notes are on the crystal's structure and ground state.", "The crystal lies 11 meV per atom above another structure of this formula, one from OQMD in space group P4/nmm."]}, "run_times": {"this_property": ["Our DFT code, r²SCAN single point with density of states, 2 runs (5 atoms, 448 k-points, 2,700-point k-mesh for the density of states): 19 to 21 s each on 16 vCPUs (AMD EPYC).", "Of these, the runs added for the analysis of the shells (methods run: r²SCAN) used 5.6 vCPU-minutes.", "Of these, the runs added for the analysis of the Fermi level (methods run: r²SCAN) used 5.1 vCPU-minutes.", "A calculation may also rest on runs that weren't added for it."]}}